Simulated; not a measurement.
{"series": "CH3* → CH2* + H* on tetragonal MoSi₂(112)", "what_changes": "the layer that covers the face", "about": "These values are gathered from the members' own records, and the series may have further members that aren't given here. A pair of members is compared in the methods that have both. The methods disagree on it if two put it in opposite orders, each by more than any stated margin, and it's otherwise too close to tell if one is within that margin. Signs are counted likewise. A percentage is null where the mean size is within the margin. Agreement between methods doesn't show that they're right.", "quantities": [{"quantity": "the top above the reactants, in eV", "methods_and_checks": ["Plane-wave PAW DFT. rev-vdW-DF2 made the structures and vibrations, from starts that learned potentials proposed, and r²SCAN+rVV10, optB88-vdW and RPBE are single points on those structures. optB88-vdW is close kin to rev-vdW-DF2, so their agreement shows little. RPBE has no dispersion, so it binds large fragments too weakly, to the slab and to each other. A star marks what is adsorbed. Energies are electronic, with no zero-point energy unless they say so. PET-MAD ran with D3 dispersion. A covered cell keeps its whole layer, and no barrier to getting through that is counted. Against 15 barriers of small molecules on Ru, Rh, Ir and NiAl, derived from measurements (three are those of functionals that match molecular beams, one of them RPBE), the mean absolute error was 0.41 eV (46% of the mean size) in rev-vdW-DF2, 0.50 (55%) in r²SCAN+rVV10, 0.35 (39%) in optB88-vdW and 0.16 (18%) in RPBE. On average rev-vdW-DF2 put the 7 from the gas 0.56 eV (77%) too low, the 5 splittings on the surface 0.29 eV (31%) too low and the 3 recombinations 0.28 eV (22%) too high. In rev-vdW-DF2, 29 differences between them of over 0.2 eV (0.87 on average) were 58% off, and 86% had the right sign. So rev-vdW-DF2 missed our pass mark (0.2 eV and 25%, with differences under 50% off and 85% right in sign). RPBE met it. Trends between faces are barely tested. No measured case had a halogen, a precursor or a large ligand, or was on Mo or a silicide. That check is of clean faces. Among spectators only two values were checked, water's binding among O on Ru and CO's barrier to burning among O on Rh (with 0.44 of a layer, against the measured 0.5), and the mean absolute error was 0.18 eV (20% of the mean size) in rev-vdW-DF2, 0.33 (37%) in r²SCAN+rVV10, 0.18 (21%) in optB88-vdW and 0.27 (30%) in RPBE. These are too few for a pass."], "members": [{"member": "none", "rev-vdW-DF2": 1.49, "r²SCAN+rVV10": 1.53, "optB88-vdW": 1.57, "RPBE": 1.73}, {"member": "CH3*, 8 in the cell, or 6.5 a nm²", "note": "Its own record lists doubts. ", "rev-vdW-DF2": 0.48, "optB88-vdW": 0.56, "RPBE": 0.6}]}]}